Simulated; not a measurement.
{"formula": "MgAl2O4", "space_group": "Pnma", "property": "lattice thermal conductivity", "of": {"temperature_K": 600}, "method": {"name": "the phonons' Boltzmann equation with three-phonon, four-phonon and isotope scattering, and wave-like tunnelling between branches, on forces from r²SCAN", "program": "The DFT code, phono3py 4.13 and FourPhonon 1.3, with our own scripts for the force constants", "known_error": "In our test of r²SCAN near 300 K on 7 crystals with such strongly damped phonons, it was typically a factor of 1.4 from the measured value, and mostly too low."}, "notes": ["The conductivity is a mean over directions, for the perfect lattice as it is at 0 K, whether or not that survives to this temperature.", "The force constants were fitted to the forces in 50 randomly displaced supercells, with Born charges found by perturbation theory with r²SCAN.", "The strongest bonds set the cubic forces' share, which says little of a loosely held atom.", "The carriers' medians are weighted by the heat that each mode carries, and that of the free path needn't be the product of the other two. These medians follow whichever modes still carry the heat, so more scattering can raise them.", "The carriers' speed along a direction is only its part that way, and the figures that name no direction are of the mean.", "Branches are counted from the lowest at each wavevector.", "The phonons' mesh has 195 wavevectors, and a listed mode's share of the heat is that of all its equivalent wavevectors together. The modes nearest Γ also stand for the longer waves that the mesh misses, so their shares, and those of the lowest frequencies, depend on the mesh. The four-phonon rates are sampled at random, so the lifetime and share of a mode that is scattered mostly that way can be far off.", "Tunnelling between branches is in the conductivity, and is left out of the shares of the heat and of the medians.", "The grains' walls are taken to scatter every phonon. The values by axis within one grain have the bulk crystal's tunnelling.", "An element's sites are numbered in the order in which the structure lists them.", "Wavevectors q are in the reciprocal axes of the conventional cell.", "The remaining notes are on the crystal's structure and ground state.", "The measured crystal that matches it was made under high pressure, and may be only metastable at normal pressure.", "A real form can lie above another if it is made at high pressure or temperature. DFT can also misrank two forms, as r²SCAN puts rutile above anatase, and hcp Co above bcc.", "The gap in r²SCAN is typically 20 to 30% too narrow, by our tests."], "caution": "Some of these results are doubtful; see the notes after them.", "values": {"conductivity_W_per_m_K": 5.3, "conductivity_by_axis_W_per_m_K": {"a": 3.5, "b": 8.6, "c": 3.8}, "isotopically_pure_conductivity_W_per_m_K": 5.3, "conductivity_in_100_nm_grains_W_per_m_K": 4.9, "conductivity_by_axis_within_one_100_nm_grain_W_per_m_K": {"a": 3.2, "b": 8.0, "c": 3.6}, "frequency_below_which_heat_is_carried_in_100_nm_grains_cm-1": {"50%": 205, "90%": 479}, "percent_of_heat_by_the_lowest_three_branches_in_100_nm_grains": 39, "lattice_thermal_diffusivity_mm2_per_s": 1.2, "isochoric_heat_capacity_MJ_per_m3_K": 4.33, "heat_carriers": {"median_free_path_nm": 3.0, "median_speed_km_per_s": 4.6, "median_lifetime_ps": 0.67, "percent_of_heat_capacity_that_carries_half_the_heat": 1.8}, "heat_carriers_along_the_best_direction": {"median_speed_km_per_s": 3.6, "median_lifetime_ps": 0.56, "percent_of_heat_capacity_that_carries_half_the_heat": 3.1}, "heat_carriers_along_the_worst_direction": {"median_speed_km_per_s": 3.5, "median_lifetime_ps": 1.8, "percent_of_heat_capacity_that_carries_half_the_heat": 0.27}, "frequency_below_which_heat_is_carried_cm-1": {"50%": 163, "90%": 462}, "percent_of_heat_by_frequency_cm-1": {"0 to 100": 21, "100 to 200": 33, "200 to 300": 18, "300 to 400": 14, "400 to 500": 7, "500 to 600": 4, "over 600": 4}, "percent_of_heat_by_branch": {"1": 12, "2": 18, "3": 13, "4": 3, "5": 4, "6": 1, "7 to 84": 48}, "modes_that_carry_the_most_heat": [{"branch": 3, "at": "q = (0, 1/13, 0)", "equivalent_wavevectors": 2, "frequency_cm-1": 104, "speed_km_per_s": 11, "lifetime_ps": 4.4, "percent_of_heat": 4.5}, {"branch": 2, "at": "q = (1/5, 1/13, 1/3)", "equivalent_wavevectors": 8, "frequency_cm-1": 110, "speed_km_per_s": 6.6, "lifetime_ps": 2.7, "percent_of_heat": 3.3}, {"branch": 3, "at": "q = (1/5, 0, 0)", "equivalent_wavevectors": 2, "frequency_cm-1": 73, "speed_km_per_s": 9.2, "lifetime_ps": 5.3, "percent_of_heat": 3.0}, {"branch": 3, "at": "q = (1/5, 1/13, 0)", "equivalent_wavevectors": 4, "frequency_cm-1": 118, "speed_km_per_s": 9.8, "lifetime_ps": 2.1, "percent_of_heat": 2.9}, {"branch": 2, "at": "q = (0, 1/13, 1/3)", "equivalent_wavevectors": 4, "frequency_cm-1": 101, "speed_km_per_s": 6.5, "lifetime_ps": 3.2, "percent_of_heat": 2.2}, {"branch": 2, "at": "q = (1/5, 1/13, 0)", "equivalent_wavevectors": 4, "frequency_cm-1": 75, "speed_km_per_s": 6.3, "lifetime_ps": 3.9, "percent_of_heat": 2.2}, {"branch": 2, "at": "q = (0, 1/13, 0)", "equivalent_wavevectors": 2, "frequency_cm-1": 53, "speed_km_per_s": 5.7, "lifetime_ps": 6.2, "percent_of_heat": 1.7}, {"branch": 2, "at": "q = (0, 0, 1/3)", "equivalent_wavevectors": 2, "frequency_cm-1": 63, "speed_km_per_s": 5.4, "lifetime_ps": 4.7, "percent_of_heat": 1.5}], "heat_capacity_weighted_anharmonic_linewidth_percent_of_frequency": 4.1, "cubic_forces_at_classical_thermal_displacements_percent_of_harmonic": 15, "four_phonon_percent_of_heat_carrying_phonons_scattering": 16, "tunnelling_percent_of_conductivity": 30}, "structure": {"cell": {"a": 8.661, "b": 2.784, "c": 9.932}, "sites": [["Mg", "4c", 0.2451, 0.25, 0.1524], ["Al", "4c", 0.0585, 0.25, 0.3834], ["Al", "4c", 0.0868, 0.25, 0.8967], ["O", "4c", 0.0883, 0.25, 0.5706], ["O", "4c", 0.2992, 0.25, 0.8315], ["O", "4c", 0.3799, 0.25, 0.5292], ["O", "4c", 0.4638, 0.25, 0.2838]], "relaxed_in": "r²SCAN", "starting_structure": "a measured one from the Crystallography Open Database"}, "ground_state": {"method": "r²SCAN", "program": "dft", "energy_above_hull_meV_per_atom": 90, "magnetic_order": "none"}, "notes_on_the_results": {"notes": ["The conductivity would be 17% higher without four-phonon scattering, and 1% lower in the relaxation-time approximation.", "Our own correction for the longest sound waves, which phono3py's mesh samples poorly, gives 9% of the conductivity.", "Tunnelling isn't calculated again for the mean values without four-phonon scattering, with one isotope of each element and in grains, but is held at 1.6 W/(m K).", "By the fitted force constants, the lowest optical mode at Γ is 119 cm⁻¹, with 62% of its kinetic energy on O (33% on O4 and 14% on O1), 25% on Al (13% on Al2 and 12% on Al1) and 13% on Mg; and the lowest mode of the waves that double the cell, at q = (0, 0, 1/2), is 91 cm⁻¹, moving the atoms mostly along a, with 44% of its kinetic energy on O (11% on O1 and 11% on O4), 38% on Al (20% on Al2 and 18% on Al1) and 18% on Mg.", "At 600 K its phonons are strongly damped. Heat then also shifts their frequencies, which is left out, and can change the value by a third or more.", "A separate calculation of its harmonic spectrum, by frozen waves, found no imaginary mode at its own wavevectors.", "The remaining notes are on the crystal's structure and ground state.", "The crystal lies 90 meV per atom above another structure of this formula, a measured one (COD 9005807) in space group Fd-3m."]}, "run_times": {"this_property": ["Drawing of randomly displaced supercells: 3 s on 4 vCPUs (Intel Xeon).", "r²SCAN single point, 54 runs: from 10 s (84 atoms, 2×2×2 k-mesh) to 25 s (140 atoms, 2×2×2 k-mesh) on 16 vCPUs (AMD EPYC), summing to 14 min.", "r²SCAN DFPT permittivity and Born charges with their ground state (28 atoms, 40 k-points, further k-points of its own for the field's response): 14 s on 16 vCPUs (AMD EPYC).", "phono3py and FourPhonon, phonon Boltzmann transport with three-phonon scattering and randomly sampled four-phonon processes, after a fit of force constants to given forces (28 atoms, 195 three-phonon q-points): 7.5 min on 16 vCPUs (AMD EPYC).", "Together these used 5.7 vCPU-hours."]}}